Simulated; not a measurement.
{"material": "amorphous SiO₂/largely crystalline HfO₂ with an oxide layer of 75% W and 25% Ce", "family": "dipole layers between amorphous silica and largely crystalline hafnia", "design": {"dopant": "W", "codopant": "Ce", "share": 25}, "added_cations_1e14_per_cm2": {"Ce": 1.81, "W": 5.44}, "method": "Learned potentials made this structure. NEP89 quenched the two films, and PET-MAD relaxed them, and then, with every mass set to 25 u, melted the middle of the stack at 5000 K, held it at 3200 K for 4.5 ps, cooled it to 1400 K in 9 ps and then to 100 K, and relaxed it. r²SCAN at 500 eV (PAW, Γ point, dipole correction) then relaxed it for up to 12 steps, towards 0.12 eV/Å. Atoms tagged 0 stayed where the potentials put them, and those tagged 2 moved as one body. The undoped stacks' and crystalline oxides' values were calculated beforehand in the DFT code, with the same PAW files. A threshold shift is the vacuum step of a blank, which is the same stack with a layer of HfO₂, less this stack's.", "check_against_measurements": "This method missed its check: for six elements, differences between mean shifts were 0.32 V off, where 0.25 was allowed and predicting no change gives 0.44. That supports a large change's direction, and not its size. The other quantities are unchecked. No measured shift was compared for Ce. No measured shift was compared for W.", "limits": "There is no silicon channel, gate metal or fixed charge, and the layer was put at the interface by hand. The potentials have no explicit long-range electrostatics. PET-MAD's energies favour large dipoles more than r²SCAN's do, so it probably exaggerates differences between layers. The slab's free faces can set its gap. The melt's height is fixed by an assumed volume for each oxide, which the added thickness mostly repeats.", "note": "This is one small glass. Its step scatters from glass to glass by 0.6 to 1.2 V, depending on the layer, so only the mean of many is a prediction. A state's shares are as the DFT code divides it among the atoms, and another division would give other shares.", "zero_of_the_shifts": "The blank only adds HfO₂ to HfO₂, which should shift nothing, yet its vacuum step lies 0.26 ± 0.05 V from that of the stack with no layer, for an unknown cause. So the zero of these shifts is unsure by about that much, and those from the blank were mostly more negative than the measured ones.", "threshold_shift_of_all_cells_V": {"mean": -0.38, "standard_error": 0.066, "cells": 123, "mean_from_the_stack_with_no_layer": -0.108}, "r2SCAN": {"vacuum_step_hafnia_less_silica_eV": -0.526, "slab_gap_eV": 0.548, "highest_filled_state_shares": {"O": 0.95, "Si": 0.0, "Hf": 0.05, "W": 0.0, "Ce": 0.0}, "lowest_empty_state_shares": {"O": 0.03, "Si": 0.0, "Hf": 0.0, "W": 0.0, "Ce": 0.96}, "threshold_shift_V": -1.15, "largest_force_left_eV_per_angstrom": 0.091, "dopants": {"Ce": {"effective_coordination_number": 4.83, "oxygen_bond_angstrom": 2.235, "share_of_its_oxygens_on_Si": 0.09, "share_of_its_oxygens_on_Hf": 0.18}, "W": {"effective_coordination_number": 4.79, "oxygen_bond_angstrom": 1.857, "share_of_its_oxygens_on_Si": 0.11, "share_of_its_oxygens_on_Hf": 0.54}}, "Si_O_Si_bridges": 46, "oxygens_on_one_Si": 4, "O_O_bonds": 0}, "structure_from_the_learned_potentials": {"cell_angstrom": [10.5, 10.5, 31.0], "elements": "O O O O Si O O Si Si Si O O Si O O O O Si Si O O O O O Si Si O Si O O O O O Si Si Si O Si Si Si Si O O O O O O Si O O O O O O O O O O Si Si Si O O Si O O Si O O O Si O O O Hf O O Hf O O O Hf O O Hf O Hf Hf O O O O Hf Hf Hf O O O Hf Hf O O O O O O O Hf Hf Hf Hf O O Hf Hf O O O O Hf O O Hf Hf O Hf O Hf O O O Hf O O O O O O Hf O O O O O O O O W O O O O O O O W O O O O O O O O O W O W Ce Ce W O W O", "tags": "010010111110011101101110100110101000000001110010011010100001000001101110212112121222212221121112211222222211111112221111121121121212121222221211111111111111111111111111111111", "positions_angstrom": [[6.782, 2.084, 7.706], [9.797, 8.351, 10.712], [2.41, 1.189, 8.503], [6.141, 0.869, 5.466], [1.429, 6.081, 12.042], [6.708, 7.78, 6.735], [5.114, 7.54, 12.293], [0.198, 0.973, 11.595], [10.11, 5.221, 9.952], [6.34, 8.573, 12.203], [3.08, 3.277, 13.152], [4.824, 8.987, 5.587], [7.979, 6.825, 7.153], [5.125, 2.13, 12.18], [4.788, 6.111, 10.095], [0.905, 5.994, 10.527], [10.348, 5.186, 8.388], [2.516, 0.402, 9.895], [8.518, 7.544, 10.107], [9.706, 1.882, 8.109], [1.572, 1.283, 10.847], [6.913, 8.687, 13.704], [8.752, 5.974, 10.439], [5.014, 4.557, 7.903], [5.283, 0.842, 11.244], [10.426, 5.354, 6.773], [1.465, 5.712, 6.321], [10.113, 3.732, 12.33], [2.09, 9.37, 9.572], [2.702, 5.34, 8.599], [9.974, 3.793, 10.714], [10.083, 3.88, 6.216], [3.305, 1.14, 14.877], [9.359, 0.531, 8.943], [7.016, 2.098, 6.093], [4.957, 0.007, 6.194], [5.346, 5.989, 5.645], [6.513, 0.741, 8.563], [1.21, 9.049, 8.227], [5.143, 7.518, 6.254], [9.977, 2.309, 6.562], [7.23, 8.101, 10.914], [0.407, 10.086, 12.376], [0.722, 4.832, 12.806], [9.336, 6.486, 6.277], [7.905, 10.429, 8.582], [3.917, 0.321, 10.614], [2.366, 6.455, 7.472], [0.948, 1.643, 6.227], [5.916, 10.101, 11.991], [6.214, 1.282, 10.021], [7.331, 5.355, 7.342], [1.036, 7.527, 12.625], [8.602, 1.874, 5.753], [3.883, 3.715, 10.389], [1.222, 7.476, 8.017], [6.362, 3.542, 5.693], [3.753, 7.246, 7.118], [2.174, 0.802, 6.907], [4.57, 6.162, 11.717], [5.979, 4.816, 6.623], [10.334, 9.829, 8.502], [5.356, 10.391, 7.792], [4.13, 4.898, 9.22], [1.809, 9.721, 6.879], [3.012, 6.023, 12.095], [4.263, 3.485, 12.013], [3.577, 0.885, 6.087], [9.482, 0.848, 10.526], [5.175, 4.795, 12.375], [10.391, 8.571, 12.212], [8.545, 7.534, 8.472], [7.628, 5.486, 23.707], [8.395, 1.568, 16.866], [2.377, 6.605, 24.004], [2.094, 3.515, 20.352], [4.902, 3.642, 17.869], [9.379, 1.354, 24.005], [0.205, 6.529, 19.663], [7.626, 8.012, 23.515], [2.7, 2.426, 17.18], [4.127, 4.021, 25.104], [4.118, 2.765, 23.521], [5.877, 7.978, 25.467], [2.376, 1.356, 24.005], [6.359, 5.646, 18.039], [5.879, 6.604, 23.999], [4.126, 9.271, 25.102], [2.38, 5.171, 25.534], [7.665, 7.034, 19.938], [1.011, 2.825, 15.094], [0.624, 8.012, 23.518], [2.601, 0.787, 18.348], [0.594, 2.209, 21.09], [0.005, 8.85, 17.085], [5.88, 5.17, 25.527], [0.625, 2.762, 23.523], [2.31, 8.467, 20.042], [3.002, 4.087, 18.594], [5.878, 1.354, 24.004], [9.378, 2.726, 25.475], [2.374, 7.978, 25.473], [5.877, 10.418, 25.53], [2.378, 10.42, 25.531], [4.126, 0.239, 23.712], [7.626, 2.762, 23.52], [5.79, 1.8, 21.76], [3.877, 2.804, 21.414], [7.99, 8.358, 21.424], [0.698, 7.751, 21.148], [3.974, 7.994, 21.365], [9.875, 5.016, 15.756], [4.781, 7.518, 19.539], [0.627, 9.267, 25.102], [7.628, 9.266, 25.1], [9.378, 10.417, 25.532], [9.342, 1.384, 21.942], [5.732, 6.886, 21.838], [4.402, 4.492, 20.425], [7.805, 2.518, 21.242], [7.265, 4.422, 20.72], [7.628, 0.237, 23.713], [5.878, 5.778, 20.058], [9.109, 5.43, 20.317], [9.376, 7.975, 25.47], [3.077, 7.879, 18.161], [4.556, 8.246, 16.868], [7.629, 4.02, 25.1], [4.084, 1.706, 19.716], [9.376, 5.169, 25.529], [6.764, 1.698, 19.53], [0.628, 4.019, 25.106], [4.435, 9.942, 21.236], [5.876, 2.73, 25.472], [1.197, 7.177, 17.178], [0.628, 0.236, 23.712], [0.629, 5.484, 23.713], [2.376, 2.729, 25.477], [9.379, 6.603, 24.0], [4.119, 8.014, 23.518], [9.388, 6.698, 21.917], [4.126, 5.488, 23.712], [2.407, 6.832, 21.938], [9.745, 9.116, 21.096], [5.852, 6.222, 15.703], [10.487, 2.171, 12.656], [7.025, 3.672, 15.866], [5.436, 0.255, 19.929], [9.214, 8.371, 13.274], [8.29, 0.78, 14.066], [1.175, 4.568, 17.748], [6.877, 9.889, 20.863], [3.358, 5.924, 18.119], [9.73, 3.775, 21.162], [7.594, 9.344, 16.073], [8.403, 9.586, 14.509], [2.356, 1.565, 21.954], [1.145, 1.071, 19.545], [8.815, 3.914, 13.276], [4.236, 10.046, 18.688], [4.125, 4.046, 15.482], [10.108, 9.588, 15.325], [9.426, 9.958, 18.393], [1.864, 9.628, 17.466], [9.081, 4.87, 18.357], [5.664, 4.597, 16.497], [9.1, 1.925, 19.527], [8.213, 0.799, 18.429], [9.106, 2.946, 15.102], [6.446, 7.772, 17.262], [10.327, 5.698, 17.327], [9.186, 7.308, 17.187], [2.798, 2.757, 14.995], [6.675, 10.124, 18.416]]}, "structure_after_r2SCAN": {"cell_angstrom": [10.5, 10.5, 31.0], "elements": "O O O O Si O O Si Si Si O O Si O O O O Si Si O O O O O Si Si O Si O O O O O Si Si Si O Si Si Si Si O O O O O O Si O O O O O O O O O O Si Si Si O O Si O O Si O O O Si O O O Hf O O Hf O O O Hf O O Hf O Hf Hf O O O O Hf Hf Hf O O O Hf Hf O O O O O O O Hf Hf Hf Hf O O Hf Hf O O O O Hf O O Hf Hf O Hf O Hf O O O Hf O O O O O O Hf O O O O O O O O W O O O O O O O W O O O O O O O O O W O W Ce Ce W O W O", "tags": "010010111110011101101110100110101000000001110010011010100001000001101110212112121222212221121112211222222211111112221111121121121212121222221211111111111111111111111111111111", "positions_angstrom": [[6.782, 2.084, 7.706], [9.842, 8.347, 10.688], [2.41, 1.189, 8.503], [6.141, 0.869, 5.466], [1.476, 6.086, 12.024], [6.708, 7.78, 6.735], [5.162, 7.52, 12.283], [0.19, 0.966, 11.606], [10.124, 5.22, 9.958], [6.372, 8.573, 12.198], [3.111, 3.265, 13.171], [4.824, 8.987, 5.587], [7.979, 6.825, 7.153], [5.142, 2.125, 12.174], [4.806, 6.11, 10.078], [0.928, 5.983, 10.519], [10.348, 5.186, 8.388], [2.528, 0.392, 9.892], [8.545, 7.551, 10.105], [9.706, 1.882, 8.109], [1.575, 1.238, 10.862], [6.978, 8.676, 13.685], [8.772, 5.982, 10.443], [5.014, 4.557, 7.903], [5.294, 0.834, 11.246], [10.426, 5.354, 6.773], [1.465, 5.712, 6.321], [10.149, 3.748, 12.349], [2.107, 9.361, 9.559], [2.702, 5.34, 8.599], [9.987, 3.802, 10.735], [10.083, 3.88, 6.216], [3.408, 1.025, 14.75], [9.359, 0.531, 8.943], [7.016, 2.098, 6.093], [4.957, 0.007, 6.194], [5.346, 5.989, 5.645], [6.513, 0.741, 8.563], [1.21, 9.049, 8.227], [5.143, 7.518, 6.254], [9.977, 2.309, 6.562], [7.266, 8.132, 10.902], [0.34, 10.085, 12.412], [0.748, 4.859, 12.813], [9.336, 6.486, 6.277], [7.905, 10.429, 8.582], [3.936, 0.323, 10.593], [2.366, 6.455, 7.472], [0.948, 1.643, 6.227], [5.915, 10.091, 11.999], [6.23, 1.272, 10.026], [7.331, 5.355, 7.342], [1.141, 7.566, 12.561], [8.602, 1.874, 5.753], [3.885, 3.716, 10.391], [1.222, 7.476, 8.017], [6.362, 3.542, 5.693], [3.753, 7.246, 7.118], [2.174, 0.802, 6.907], [4.613, 6.146, 11.706], [5.979, 4.816, 6.623], [10.334, 9.829, 8.502], [5.356, 10.391, 7.792], [4.13, 4.898, 9.22], [1.809, 9.721, 6.879], [3.056, 5.992, 12.076], [4.275, 3.481, 12.022], [3.577, 0.885, 6.087], [9.482, 0.856, 10.526], [5.22, 4.778, 12.35], [10.425, 8.544, 12.195], [8.545, 7.534, 8.472], [7.652, 5.165, 23.684], [8.498, 1.419, 16.845], [2.4, 6.284, 23.98], [2.132, 3.275, 20.365], [5.036, 3.455, 17.871], [9.402, 1.033, 23.982], [0.22, 6.226, 19.618], [7.65, 7.691, 23.492], [2.835, 2.232, 17.1], [4.15, 3.701, 25.08], [4.142, 2.444, 23.497], [5.9, 7.657, 25.443], [2.4, 1.036, 23.982], [6.461, 5.456, 18.013], [5.902, 6.283, 23.975], [4.149, 8.95, 25.078], [2.403, 4.85, 25.51], [7.693, 6.755, 19.929], [1.08, 2.648, 15.084], [0.647, 7.691, 23.494], [2.712, 0.577, 18.285], [0.633, 1.944, 21.034], [0.111, 8.631, 17.082], [5.903, 4.849, 25.504], [0.648, 2.442, 23.499], [2.342, 8.175, 20.024], [3.119, 3.852, 18.621], [5.901, 1.033, 23.98], [9.401, 2.406, 25.452], [2.398, 7.658, 25.45], [5.9, 10.097, 25.507], [2.401, 10.099, 25.508], [4.15, -0.082, 23.688], [7.65, 2.441, 23.496], [5.799, 1.469, 21.724], [3.887, 2.516, 21.408], [8.037, 8.059, 21.418], [0.734, 7.436, 21.128], [4.012, 7.718, 21.359], [10.006, 4.822, 15.818], [4.844, 7.289, 19.528], [0.65, 8.946, 25.079], [7.651, 8.946, 25.077], [9.401, 10.096, 25.509], [9.381, 1.085, 21.906], [5.749, 6.579, 21.809], [4.431, 4.219, 20.433], [7.866, 2.263, 21.263], [7.277, 4.147, 20.681], [7.651, -0.084, 23.69], [5.892, 5.504, 20.018], [9.103, 5.136, 20.305], [9.4, 7.654, 25.446], [3.166, 7.653, 18.161], [4.65, 8.013, 16.854], [7.652, 3.699, 25.077], [4.148, 1.483, 19.663], [9.4, 4.848, 25.506], [6.865, 1.435, 19.56], [0.651, 3.698, 25.083], [4.452, 9.676, 21.21], [5.9, 2.409, 25.448], [1.299, 6.95, 17.243], [0.651, -0.085, 23.689], [0.653, 5.163, 23.69], [2.399, 2.408, 25.454], [9.403, 6.282, 23.977], [4.142, 7.693, 23.494], [9.429, 6.394, 21.891], [4.15, 5.167, 23.689], [2.444, 6.539, 21.912], [9.786, 8.802, 21.055], [5.991, 6.046, 15.702], [10.512, 2.181, 12.656], [7.141, 3.494, 15.838], [5.5, -0.008, 19.945], [9.267, 8.212, 13.247], [8.465, 0.651, 14.121], [1.275, 4.329, 17.795], [6.896, 9.565, 20.838], [3.482, 5.677, 18.132], [9.733, 3.503, 21.194], [7.726, 9.153, 16.08], [8.515, 9.436, 14.515], [2.371, 1.27, 21.916], [1.245, 0.869, 19.448], [8.879, 3.898, 13.343], [4.313, 9.795, 18.68], [4.25, 3.879, 15.479], [10.23, 9.357, 15.312], [9.497, 9.768, 18.336], [1.972, 9.405, 17.436], [9.149, 4.574, 18.348], [5.778, 4.422, 16.488], [9.204, 1.713, 19.496], [8.294, 0.614, 18.4], [9.216, 2.828, 15.114], [6.539, 7.61, 17.296], [10.433, 5.482, 17.432], [9.295, 7.092, 17.236], [2.88, 2.616, 15.008], [6.755, 9.92, 18.396]]}, "run_times": ["melt and quench of 2 cells with the learned potential PET-MAD, 64 runs (174 atoms): 2,205 to 5,605 s each on 4 vCPUs (AMD EPYC, Intel Xeon).", "r²SCAN relaxation, 128 runs (174 atoms): 479 to 16,549 s each on 16 vCPUs (AMD EPYC, Intel Xeon).", "HSE06 single point, 4 runs (174 atoms): 662 to 1,140 s each on 16 vCPUs (AMD EPYC, Intel Xeon)."]}